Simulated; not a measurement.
{"property": "capture of carriers at a defect's level", "host": "monoclinic HfO₂", "formula": "HfO2", "space_group": "P2_1/c", "defect": "C on a site of O next to Sn on a site of Hf", "symbol": "C_O–Sn_Hf", "level": "(+2/+1)", "lies_on": "site 2 of O's 2 kinds (3 Hf at a mean 2.08 Å in the crystal)", "method": "Every value is calculated by DFT, and not measured, in our plane-wave PAW DFT code. Each is under its method's name: the screened hybrid HSE06; DD-r²SCAN, which is r²SCAN with a share of 1/ε∞ = 0.22 of unscreened exact exchange; the middle-range hybrid HISS; or plain r²SCAN, whose gap is too narrow. The cell has 144 sites, on r²SCAN's lattice, with one mean-value k-point and smooth cutoffs centred on 510 eV (HSE06 and HISS) and 540 eV (DD-r²SCAN and r²SCAN). Each charge's start came from a search of many sites, shapes and spins in r²SCAN and HSE06, on an earlier build. HSE06 relaxed those starts. To find two states that a downhill path joins, one charge's structure is then given the other charge and relaxed. Each method relaxed both states at those spins, and followed each along the line through the minima, with closed shells kept unpolarised. Lower electronic states were searched for at both minima's structures, and not at the other points. The points take a looser SCF tolerance than the default, which moved a test's energy by under 0.2 meV. Where the carrier leaves its orbital on the defect, the difference of the two curves is extended as a straight line. Levels have Kumagai and Oba's correction (Phys. Rev. B 89, 195205), and count from that method's own band edges. The ions beyond the cell are added, as a second vibration that a point charge displaces, to the relaxation energies, Huang–Rhys factors, light, barriers and cross-sections. Cross-sections follow Alkauskas, Yan and Van de Walle (Phys. Rev. B 90, 075202), on each method's anharmonic curves. All take HSE06's electron–phonon coupling with the bands within 26 meV of the edge, uncorrected for the cell's charge, and a point charge's Sommerfeld factor at HSE06's harmonic mean mass. That analysis is by our own code. There is no spin–orbit coupling, dispersion term, vibrational entropy or narrowing of the gap by vibrations.", "lab_check": {"result": "This kind missed most of the marks that were set before it was compared with measurements. Only its levels passed. The figures are HSE06's, mostly for Si, Ge and GaN, and no gate oxide or silicon nitride was checked.", "levels": "Passed in HSE06 and DD-r²SCAN, and missed in the other two. 55 of 57 were found, and missed by 0.13 eV on average (10% of the gap), and by up to 0.67. DD-r²SCAN's missed by 0.13, HISS's by 0.18 and r²SCAN's by 0.28. Differences within a host missed by 0.14 eV, which is 90% of their mean size, though those over 0.2 eV had the right sign in 93% of pairs. The only three in oxides (Ga₂O₃ and ZnO) were all about 0.4 eV too shallow (34 to 71% of their depth). HSE06's gaps of GaN and AlN are 8% too narrow, and the other hybrids' 5 to 16% too wide. Oxides' gaps may be further off.", "relaxation_energies": "Missed. 20 were too large by 0.17 eV on average (53% of the measured mean), as an offset and not a factor, and the other hybrids' were larger still. In GaN about 0.07 eV of that comes from how the measured ones are defined. Changes within a host were good to 28%, and those over 0.1 eV had the right sign in 96% of pairs. Ten phonon energies were 37% too low, largely as they leave out the ions beyond the cell.", "light": "Missed. All 16 energies were too low, by 0.45 eV on average (17%; DD-r²SCAN's missed by 12% and HISS's by 11%) and by up to 1.3 in ZnO, though changes over 0.2 eV within a host all had the right sign. Ten widths in GaN were within 11% on average, but their order was unreliable.", "cross_sections": "Missed badly. 30 of 44 got a value. The 16 that release under three times their relaxation energy were off by a median factor of 10, and by up to 10⁵. The other 14 were off by a median factor of about 6,000, and by up to 10¹⁰ or more, nearly all too low, as were all 7 at attractive centres.", "barriers": "Missed. The cross-sections' own had a value for only 11, which missed by 0.02 eV on average, or as much as their size. Of the 16 classical barriers on the curves, 8 were under 0.1 eV, and the rest were 0.12 to 2.3 eV. So a high barrier or a small cross-section here doesn't show that the real capture is slow."}, "known_error": "A random sample, of 69 levels of 25 defects, was repeated in HSE06 in a cell about twice as large, at one k-point. In gaps over 2 eV the levels moved by 0.3% of the gap on average, the relaxation energies by 1.5% of their mean and the barriers by 5% of theirs. In narrower gaps those were 1.3%, 7% and 27%, the last mostly in a few cases. Cross-sections typically moved under twofold, but at worst by over 10⁵ (in Ge). By the later, fuller set of those repeats, about one in nine distances between the minima, and one in seven Huang–Rhys factors, moved by 10% or more. Searching 26 crossings in all coordinates changed their barriers by about 20% of their mean, and lowered 5 by over 0.1 eV. In a small cell, VASP's HSE06 repeated 172 sums of the two relaxation energies to 0.3% of their mean in the wider gaps, and to 0.5% in the narrower. In one more it ended in another electronic state, and was 55% higher. A barrier that rests on an extended curve is rough. Searching 61 defects again, with three times the random moves, found a lower state at 7 of their 183 stable charges (4%).", "definitions": "Q is the mass-weighted distance along the straight line from the higher charge's minimum (x = 0) to the lower's (x = 1). A charge's relaxation energy is its energy at the other's structure above its own minimum. Its phonon energy is from the cell's curvature along Q about that minimum, and its Huang–Rhys factor counts the phonons in its relaxation. A barrier on the curves is the least classical energy at which the two states meet, with the carrier at its band's edge. Tunnelling or a crossing off the line can make a real activation energy far lower, and a repulsive centre's field adds to it. Marcus's is (released − λ)²/4λ, for the mean relaxation energy λ, where the two are within twofold. A capture is inverted if it releases more than the final charge's relaxation energy. Light's energies are vertical ones, between the level and that band's edge. They're given where they lie in the gap and both charges keep the carrier on the defect, and don't show that it glows. A width is at half height, for a Gaussian. It takes one vibration along the line for all those in the cell, and so is narrower than they would give wherever soft and stiff ones both take part. A cross-section is for direct capture by many phonons alone, into one final structure, and is the coefficient over √(3kT/m), with the density-of-states mass. It leaves out capture through excited or hydrogen-like states, other vibrations, Auger capture and light, so a real one can be far larger. The carrier is taken to be in its band, though many oxides trap holes by themselves. A host's atom between the sites, with an empty site beside it, has sometimes just swung aside by about 1 Å, with its bonds whole. A small v is a vacancy.", "notes_with_values_in_HSE06_unless_they_name_another_method": ["In this host HSE06 traps a hole with no defect, about 0.11 eV from its band's edge. So a defect binds one only by as much as its level is deeper than that.", "Some of these results are doubtful; see the notes after them."], "band_gap_eV": {"HSE06": 5.72, "DD-r²SCAN": 6.58, "HISS": 6.58, "r²SCAN": 4.59}, "level_above_valence_band_eV": {"HSE06": 4.7, "DD-r²SCAN": 5.18, "HISS": 5.42, "r²SCAN": 3.86}, "distance_between_the_minima_u½Å": {"HSE06": 4.02, "DD-r²SCAN": 4.25, "HISS": 4.11, "r²SCAN": 3.85}, "longest_move_of_an_atom_Å": {"HSE06": 0.4, "DD-r²SCAN": 0.4, "HISS": 0.4, "r²SCAN": 0.39}, "part_of_each_relaxation_energy_from_ions_beyond_the_cell_eV": 0.28, "states": [{"charge": 2, "net_spin_μB": 0, "structure_in_HSE06": "One Sn lies between the sites, with 2 O at 2.01 to 2.11 Å and 1 C at 2.08 Å. One C lies between the sites, with 3 O at 1.39 to 1.43 Å, 1 Sn at 2.08 Å and 1 Hf at 2.71 Å. A 7-fold site of Hf is empty, 1.25 Å from the Sn and 1.05 Å from the C. A 3-fold site of O is empty, 1.16 Å from the Sn and 2.48 Å from the C. The two empty sites are 2.05 Å apart. Those two atoms are 2.08 Å apart.", "relaxation_energy_eV": {"HSE06": 1.2, "DD-r²SCAN": 1.29, "HISS": 1.32, "r²SCAN": 1.11}, "phonon_energy_meV": {"HSE06": 25, "DD-r²SCAN": 25, "HISS": 26, "r²SCAN": 24}, "Huang_Rhys_factor": {"HSE06": 40.0, "DD-r²SCAN": 43.0, "HISS": 43.0, "r²SCAN": 37.0}}, {"charge": 1, "net_spin_μB": 1, "structure_in_HSE06": "One Sn lies between the sites, with 2 O at 2.03 to 2.45 Å, 1 C at 2.08 Å and 1 Hf at 2.82 Å. One C lies between the sites, with 3 O at 1.40 to 1.42 Å, 1 Sn at 2.08 Å and 1 Hf at 2.69 Å. A 7-fold site of Hf is empty, 1.27 Å from the Sn and 1.07 Å from the C. A 3-fold site of O is empty, 1.03 Å from the Sn and 2.49 Å from the C. The two empty sites are 2.05 Å apart. Those two atoms are 2.08 Å apart.", "relaxation_is_a_rough_one_from_an_extended_curve_in": "r²SCAN", "relaxation_energy_eV": {"HSE06": 0.92, "DD-r²SCAN": 0.97, "HISS": 0.99, "r²SCAN": 0.87}, "phonon_energy_meV": {"HSE06": 20, "DD-r²SCAN": 19, "HISS": 20, "r²SCAN": 19}, "Huang_Rhys_factor": {"HSE06": 36.0, "DD-r²SCAN": 39.0, "HISS": 38.0, "r²SCAN": 33.0}}], "electron_capture": {"reaction": "C_O–Sn_Hf(+2) + e⁻ → C_O–Sn_Hf(+1)", "centre": "attractive", "energy_released_eV": {"HSE06": 1.02, "DD-r²SCAN": 1.4, "HISS": 1.16, "r²SCAN": 0.73}, "barrier_rests_on_an_extended_curve_in": "HSE06, DD-r²SCAN, HISS and r²SCAN", "barrier_on_the_curves_eV": {"HSE06": 0.01, "DD-r²SCAN": 0.09, "HISS": 0.01, "r²SCAN": 0.01}, "Marcus's_barrier_eV": {"HSE06": 0.0, "DD-r²SCAN": 0.02, "HISS": 0.0, "r²SCAN": 0.02}, "emitted_light_eV": {"HSE06": 0.11, "DD-r²SCAN": 0.43, "HISS": 0.17}, "absorbed_light_that_frees_the_carrier_eV": {"HSE06": 2.23, "DD-r²SCAN": 2.7, "HISS": 2.48, "r²SCAN": 1.84}, "doubts_on_the_cross_section": "A value over 2.7e-14 cm² passes what s-wave scattering allows at 300 K, so it only shows that the capture is very fast.", "direct_multiphonon_cross_section_at_300_K_cm²": {"HSE06": 5.2e-13, "DD-r²SCAN": 8.8e-14, "HISS": 4.4e-13, "r²SCAN": 4.1e-13}, "its_range_among_the_hybrids_in_decades": 0.8, "in_HSE06": {"coupling_eV_per_u½Å": 0.023, "coupling_taken_at": "C_O–Sn_Hf(+1)", "Sommerfeld_factor_at_300_K": 21.0, "coefficient_at_300_K_cm³_per_s": 4.9e-06, "cross_section_cm²": {"150 K": 1.1e-12, "450 K": 3.3e-13}, "its_activation_energy_near_300_K_eV": -0.03}}, "hole_capture": {"reaction": "C_O–Sn_Hf(+1) + h⁺ → C_O–Sn_Hf(+2)", "centre": "repulsive", "energy_released_eV": {"HSE06": 4.7, "DD-r²SCAN": 5.18, "HISS": 5.42, "r²SCAN": 3.86}, "barrier_on_the_curves_eV": {"HSE06": "over 2.5", "DD-r²SCAN": "over 2.5", "HISS": "over 2.5"}, "Marcus's_barrier_eV": {"HSE06": "over 2.5", "DD-r²SCAN": "over 2.5", "HISS": "over 2.5", "r²SCAN": 2.08}, "emitted_light_eV": {"HSE06": 3.49, "DD-r²SCAN": 3.88, "HISS": 4.1, "r²SCAN": 2.74}, "its_width_at_0_K_eV": {"HSE06": 0.48, "DD-r²SCAN": 0.49, "HISS": 0.5, "r²SCAN": 0.47}, "absorbed_light_that_frees_the_carrier_eV": {"HSE06": 5.61, "DD-r²SCAN": 6.15, "HISS": 6.41}, "doubts_on_the_cross_section": "In HSE06 the capture releases over three times its relaxation energy, where one vibration gives far too little, and other routes usually take over.", "direct_multiphonon_cross_section_at_300_K_cm²": {"HSE06": "under 1e-24", "DD-r²SCAN": "under 1e-24", "HISS": "under 1e-24", "r²SCAN": "under 1e-24"}, "in_HSE06": {"coupling_eV_per_u½Å": 0.036, "coupling_taken_at": "C_O–Sn_Hf(+2)", "Sommerfeld_factor_at_300_K": 0.0014}}, "agreement_between_methods": {"the_level_lies": {"in the gap's upper half": "HSE06, DD-r²SCAN, HISS and r²SCAN"}, "the_lower_barrier_on_the_curves_is": {"the electron's": "HSE06, DD-r²SCAN, HISS and r²SCAN"}, "the_electron's_capture_is": {"inverted": "HSE06, DD-r²SCAN and HISS", "not inverted": "r²SCAN"}, "the_hole's_capture_is": {"inverted": "HSE06, DD-r²SCAN, HISS and r²SCAN"}, "range_of_λ_among_the_hybrids_as_percent_of_its_mean": 8}, "atoms_in_HSE06": {"orbital_that_takes_the_carrier": "By Löwdin's projections at x = 0.5 and one k-point, which can make like atoms differ, it has 33% on Sn1 (mostly p), 24% on Hf1 (mostly d) and 5% on Hf6 (mostly d), and 4% on the half of the atoms that is furthest from the defect.", "bonds_and_near_distances_that_change_most_Å_from_+2_to_+1": ["O5–Sn1 2.113 → 2.447", "Hf1–Sn1 2.960 → 2.825", "O5–Hf4 2.287 → 2.206", "O5–Hf5 2.182 → 2.113", "O8–Hf1 2.126 → 2.186", "Hf5–O3 2.737 → 2.688"], "columns": "atom | place at x = 0, in Å from the defect's middle | move to x = 1, in Å | moments at x = 0 and 1, in μB | Bader charges likewise", "nearest_atoms": ["Sn1 | -0.05 -0.78 -0.17 | 0.19 0.10 -0.16 | 0.00 0.34 | 1.25 0.81", "C1 | -0.39 1.22 0.28 | -0.01 0.00 0.03 | 0.00 0.00 | 1.21 1.21", "O1 | 0.28 2.05 -0.61 | -0.04 0.06 0.04 | 0.00 0.02 | -1.30 -1.29", "O2 | 0.27 1.24 1.54 | -0.01 0.02 0.03 | 0.00 0.01 | -1.27 -1.28", "O3 | -1.72 1.60 0.64 | -0.02 -0.03 0.02 | 0.00 0.00 | -1.28 -1.28", "O4 | -1.31 -1.26 -1.66 | 0.04 -0.01 -0.01 | 0.00 0.01 | -1.38 -1.38", "O5 | -1.70 -1.32 1.02 | -0.07 -0.01 0.02 | 0.00 0.03 | -1.39 -1.39", "Hf1 | 2.37 -2.41 -0.70 | -0.01 0.02 -0.03 | 0.00 0.16 | 2.69 2.58", "Hf2 | 1.93 -0.07 2.09 | -0.03 -0.03 0.01 | 0.00 0.07 | 2.70 2.68", "O6 | 3.23 -1.24 0.96 | 0.01 0.01 0.01 | 0.00 0.01 | -1.42 -1.42", "O7 | -1.89 1.49 -2.00 | 0.00 -0.01 0.01 | 0.00 0.00 | -1.36 -1.36", "O8 | 1.46 -1.56 -2.42 | 0.15 -0.26 -0.28 | 0.00 0.06 | -1.38 -1.38", "Hf3 | -1.08 2.63 2.49 | -0.01 0.00 0.01 | 0.00 0.00 | 2.78 2.77", "O9 | 0.60 -1.49 2.68 | -0.01 0.00 0.08 | 0.00 0.03 | -1.38 -1.38", "Hf4 | -2.91 -2.31 -0.64 | 0.04 0.03 0.03 | 0.00 0.01 | 2.78 2.78", "Hf5 | -3.29 -0.18 2.00 | 0.01 0.00 -0.01 | 0.00 0.01 | 2.76 2.75", "Hf6 | 2.68 -0.11 -3.23 | -0.03 -0.02 0.02 | 0.00 0.06 | 2.78 2.75", "O10 | 1.01 -4.19 -3.55 | -0.07 -0.13 0.03 | 0.00 0.00 | -1.36 -1.35"]}, "curves_in_HSE06": {"columns": "x | Q in u½Å | the cell's energy in eV above its own minimum, of C_O–Sn_Hf(+2) | of C_O–Sn_Hf(+1). Brackets mark a point that the curve leaves out, as one charge's electrons are changing their state there or before it, and a dash one that wasn't obtained.", "points": ["-1.18 | -4.75 | 2.656 | –", "-0.92 | -3.71 | 1.446 | –", "-0.65 | -2.62 | 0.641 | –", "-0.36 | -1.45 | 0.178 | (0.976)", "0.00 | 0.00 | 0.000 | 0.633", "0.25 | 1.01 | 0.069 | 0.379", "0.50 | 2.01 | 0.258 | 0.176", "0.75 | 3.02 | 0.545 | 0.045", "1.00 | 4.02 | 0.919 | 0.000", "1.44 | 5.79 | 1.764 | 0.152", "1.87 | 7.52 | 2.820 | 0.613", "2.30 | 9.24 | 4.110 | 1.412", "2.74 | 11.00 | 5.705 | 2.610"]}, "host_crystal": {"primitive_cell_Å": ["5.1136 0.0000 -0.0068", "0.0000 5.1816 0.0000", "-0.8647 0.0000 5.2237"], "supercell_matrix": [[-1, 2, -1], [1, 2, 1], [2, -1, -1]], "nearest_image_Å": 12.4, "means_over_directions_in_r²SCAN": {"optical_permittivity": 4.55, "static_permittivity": 17.6, "mean_longitudinal_optical_phonon_meV": 83}, "masses_of_one_band_and_valley_in_HSE06": {"electron": {"density_of_states": 1.6, "harmonic_mean": 1.3}, "hole": {"density_of_states": 3.1, "harmonic_mean": 2.7}}}, "notes_on_the_results": {"notes_with_values_in_HSE06_unless_they_name_another_method": ["In C_O–Sn_Hf(+2), Sn has left its site.", "In C_O–Sn_Hf(+2), C has left its site.", "This C_O–Sn_Hf(+1) lies 1.52 eV above the lowest that was found at that charge, and so is metastable. The level between the two charges' lowest states is at 3.18 eV from the valence band's edge.", "In C_O–Sn_Hf(+1), Sn has left its site.", "In C_O–Sn_Hf(+1), C has left its site.", "C_O–Sn_Hf(+1) is never the lowest charge (a negative U), by at least 0.15 eV: +2 and -2 are equal at 3.03 eV from the valence band's edge, though their lowest states and its own aren't all on one kind of site."]}, "run_times": ["HSE06 relaxation and search for lower electronic states in our DFT code, 4 runs (144 atoms): 29 to 64 s each on one H100.", "HSE06 in our DFT code: both charges' relaxations, the points of both curves, and the searches for lower electronic states (144 atoms): 230 s on one H100.", "HSE06 relaxation of the perfect supercell, and band edges in the primitive cell, in our DFT code (144 atoms): 19 s on one H200.", "HSE06 electron–phonon couplings with the band edges in our DFT code (144 atoms): 164 s on one H100.", "DD-r²SCAN in our DFT code: both charges' relaxations, the points of both curves, and the searches for lower electronic states (144 atoms): 337 s on one H100.", "DD-r²SCAN relaxation of the perfect supercell, and band edges in the primitive cell, in our DFT code (144 atoms): 17 s on one H200.", "HISS in our DFT code: both charges' relaxations, the points of both curves, and the searches for lower electronic states (144 atoms): 272 s on one H100.", "HISS relaxation of the perfect supercell, and band edges in the primitive cell, in our DFT code (144 atoms): 49 s on one H200.", "r²SCAN in our DFT code: both charges' relaxations, the points of both curves, and the searches for lower electronic states (144 atoms): 1,357 s on 32 vCPUs (AMD EPYC 9755).", "r²SCAN relaxation of the perfect supercell, and band edges in the primitive cell, in our DFT code (144 atoms): 20 s on 32 vCPUs (AMD EPYC)."]}